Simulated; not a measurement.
{"formula": "In3Te", "space_group": "Imm2", "property": "plasma frequency and Fermi velocity", "method": {"name": "r²SCAN+rVV10", "program": "The DFT code and BoltzTraP2 26.3.1", "known_error": "In our tests on 28 metals, its plasma frequencies missed the measured ones by 13% in the median and were mostly too high, most of all in the magnets Fe and FeSn, at 1.7 and 2.6 times the measured."}, "notes": ["BoltzTraP2 interpolated the bands from 306 irreducible k-points. The sums over the Fermi surface are at 300 K, without spin–orbit coupling. The plasma frequency is Drude's, unscreened. All electrons are taken to have one mean free path λ, which isn't calculated. Correlations that make electrons heavier are left out."], "values": {"plasma_frequency_eV": 5.28, "rms_fermi_velocity_1e5_m_per_s": 9.97, "resistivity_times_mean_free_path_1e-16_ohm_m2": 18.5, "lowest_plasma_frequency_eV": 4.41, "highest_plasma_frequency_eV": 5.99, "resistivity_times_mean_free_path_along_best_axis_1e-16_ohm_m2": 15.1, "resistivity_times_mean_free_path_along_worst_axis_1e-16_ohm_m2": 25.3}, "structure": {"cell": {"a": 4.287, "b": 11.426, "c": 4.712}, "sites": [["In", "2a", 0, 0, 0], ["In", "4d", 0, 0.2481, 0.2646], ["Te", "2b", 0, 0.5, 0.0423]], "relaxed_in": "r²SCAN+rVV10", "starting_structure": "a calculated one from the Alexandria database"}, "ground_state": {"method": "r²SCAN+rVV10", "program": "dft", "energy_above_hull_meV_per_atom": 73, "magnetic_order": "none"}, "notes_on_the_results": {"notes": ["The plasma frequency is 5.99 eV along a, 5.33 along c and 4.41 along b, with a root mean square of 5.28. On their own k-mesh, these sums have 0.31 states per eV and atom at the Fermi level.", "The resistivity times λ is 15.1 × 10⁻¹⁶ Ω m² along a, 17.8 along c and 25.3 along b, with a harmonic mean of 18.5."]}, "run_times": {"this_property": ["r²SCAN+rVV10 single point with band energies (4 atoms, 432 k-points, bands at 132 k-points): 17 s on 4 vCPUs (AMD EPYC).", "r²SCAN+rVV10 single point with band energies, 2 runs (4 atoms, 432 k-points): 8 s (bands at 306 k-points) and 11 s (bands at 320 k-points) on 16 vCPUs (AMD EPYC).", "BoltzTraP2, band interpolation and Boltzmann transport, 2 runs (4 atoms, 3 bands): 8 s (132 irreducible k-points) and 10 s (306 irreducible k-points) on 4 vCPUs (AMD EPYC).", "Together these used 7.4 vCPU-minutes."]}}